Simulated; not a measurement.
{"material": "amorphous Si₀.₈Ta₀.₂O₁.₈N₀.₂ on 4H-SiC", "family": "amorphous insulators on GaN and silicon carbide", "design": {"channel": "4H-SiC", "host": "Si", "guest": "Ta", "share": 0.2, "nitrogen": 0.1}, "what": "one periodic stack of amorphous Si₀.₈Ta₀.₂O₁.₈N₀.₂ and 4H-SiC(0001), with two interfaces", "formula": "Ta7C120H24N9O72Si148", "method": "Quenched from the melt with the learned potential PET-MAD, and partly relaxed in r²SCAN with the channel's inner planes held. The barriers use this stack's line-up, HSE06 edges for the channel, and dielectric-dependent PBE0 edges for the vibrating glass. The channel is two mirrored halves, whose backs are capped with hydrogen and face each other across a gap.", "check_against_measurements": {"summary": "Barriers for holes were compared with 18 photoemission values from three groups, mostly of simple oxides on GaN. A change of insulator within one group's values was 0.63 eV off, against 1.03 eV for predicting no change, but among the metal oxides alone it was hardly better than predicting no change. Barriers for electrons failed the same check (1.6 eV off, no better than no change), and oxynitrides, the interface's own dipole and the other properties are unchecked.", "properties": {"barrier for holes": {"bar": "missed, with an error in a change of 0.63 eV, where 0.5 was allowed and predicting no change gives 1.03", "least_change_taken_as_resolved": "0.65 eV"}}, "failed": {"barrier for electrons": "an error in a change of 1.63 eV, against a bar of 0.50 and 1.60 for predicting no change"}}, "known_limit": "Against 12 measured cases on GaN and SiC, ten of this method's conduction edges were within about 0.8 eV, as often high as low. MgO's was about 3 eV too low, and that of an oxide of Al and Ti 1.5 eV too high. So a change in the barrier for electrons between insulators was no better than predicting none.", "caveats": ["By our own rule, a cell is partly crystallised if its cations' strongest Bragg peak is over half a perfect crystal's. Glassy ones have 0.15 to 0.4 of it, and some lie between.", "The hybrid's gaps of these glasses can miss those of real films by about 2 eV either way. Silica's is 9.9 eV against a measured 8.9 (Afanas'ev and Stesmans, 2000), and MgO's barriers on GaN are 2.3 eV for holes and 0.1 for electrons, against a measured 1.2 and 2.8 (Supardan and colleagues, 2019)."], "against_photoemission": "This very pair wasn't compared. In the check's SiO₂ on 4H-SiC, the insulator's conduction edge over the channel's valence edge is 0.13 eV above one group's measured value, and the barrier for holes is 0.88 eV above one group's measured value. Nitrogen moves the valence edge, and this design may miss by another amount.", "quench_ps": 13.8, "partly_crystallised": false, "strongest_bragg_peak_of_the_cations": 0.262, "barriers_ev": {"electrons": 2.629, "holes": 1.645}, "r2scan_gap_at_one_k_point_ev": 2.032, "largest_force_left_ev_angstrom": 0.081, "structure_from_learned_potential": {"lattice_angstrom": [[9.228, 5.328, 0.0], [-9.228, 5.328, 0.0], [0.0, 0.0, 44.939]], "sites_fractional": [["Si", 0.0059, 0.5058, 0.6082], ["Si", 0.1651, 0.8383, 0.6096], ["Si", 0.0018, 0.0091, 0.6085], ["Si", 0.1764, 0.3455, 0.6094], ["Si", 0.3342, 0.6761, 0.6078], ["Si", 0.3345, 0.1759, 0.6104], ["Si", 0.5019, 0.5118, 0.6096], ["Si", 0.6684, 0.8474, 0.6127], ["Si", 0.5011, 0.0104, 0.6092], ["Si", 0.6682, 0.3396, 0.6096], ["Si", 0.8381, 0.6753, 0.6097], ["Si", 0.8438, 0.1796, 0.6099], ["C", 0.1679, 0.6744, 0.5949], ["C", 0.3322, 0.0067, 0.5962], ["C", 0.1705, 0.1761, 0.5961], ["C", 0.3369, 0.5092, 0.5945], ["C", 0.5026, 0.8429, 0.5965], ["C", 0.5021, 0.3423, 0.5961], ["C", 0.6706, 0.6779, 0.5978], ["C", 0.834, 0.0079, 0.5964], ["C", 0.6727, 0.1743, 0.5961], ["C", 0.8361, 0.5057, 0.5965], ["C", 0.0017, 0.8413, 0.5952], ["C", 0.0081, 0.3409, 0.5947], ["Si", 0.1668, 0.668, 0.5532], ["Si", 0.3328, 0.0011, 0.5539], ["Si", 0.1677, 0.1685, 0.5537], ["Si", 0.3334, 0.5008, 0.5531], ["Si", 0.501, 0.8352, 0.554], ["Si", 0.5002, 0.3348, 0.5539], ["Si", 0.6673, 0.6691, 0.5545], ["Si", 0.8326, 0.0008, 0.554], ["Si", 0.668, 0.1678, 0.5539], ["Si", 0.8334, 0.5006, 0.5539], ["Si", 0.0003, 0.8346, 0.5535], ["Si", 0.0016, 0.3342, 0.5531], ["C", 0.1667, 0.5, 0.5399], ["C", 0.3333, 0.8333, 0.5399], ["C", 0.1667, 1.0, 0.5399], ["C", 0.3333, 0.3333, 0.5399], ["C", 0.5, 0.6667, 0.5399], ["C", 0.5, 0.1667, 0.5399], ["C", 0.6667, 0.5, 0.5399], ["C", 0.8333, 0.8333, 0.5399], ["C", 0.6667, 1.0, 0.5399], ["C", 0.8333, 0.3333, 0.5399], ["C", 0.0, 0.6667, 0.5399], ["C", 0.0, 0.1667, 0.5399], ["Si", 0.1667, 0.5, 0.4978], ["Si", 0.3333, 0.8333, 0.4978], ["Si", 0.1667, 1.0, 0.4978], ["Si", 0.3333, 0.3333, 0.4978], ["Si", 0.5, 0.6667, 0.4978], ["Si", 0.5, 0.1667, 0.4978], ["Si", 0.6667, 0.5, 0.4978], ["Si", 0.8333, 0.8333, 0.4978], ["Si", 0.6667, 1.0, 0.4978], ["Si", 0.8333, 0.3333, 0.4978], ["Si", 0.0, 0.6667, 0.4978], ["Si", 0.0, 0.1667, 0.4978], ["C", 0.1667, 0.6667, 0.4837], ["C", 0.3333, 0.0, 0.4837], ["C", 0.1667, 0.1667, 0.4837], ["C", 0.3333, 0.5, 0.4837], ["C", 0.5, 0.8333, 0.4837], ["C", 0.5, 0.3333, 0.4837], ["C", 0.6667, 0.6667, 0.4837], ["C", 0.8333, 0.0, 0.4837], ["C", 0.6667, 0.1667, 0.4837], ["C", 0.8333, 0.5, 0.4837], ["C", 0.0, 0.8333, 0.4837], ["C", 0.0, 0.3333, 0.4837], ["Si", 0.1667, 0.6667, 0.4417], ["Si", 0.3333, 0.0, 0.4417], ["Si", 0.1667, 0.1667, 0.4417], ["Si", 0.3333, 0.5, 0.4417], ["Si", 0.5, 0.8333, 0.4417], ["Si", 0.5, 0.3333, 0.4417], ["Si", 0.6667, 0.6667, 0.4417], ["Si", 0.8333, 0.0, 0.4417], ["Si", 0.6667, 0.1667, 0.4417], ["Si", 0.8333, 0.5, 0.4417], ["Si", 0.0, 0.8333, 0.4417], ["Si", 0.0, 0.3333, 0.4417], ["C", 1.0, 0.5, 0.4278], ["C", 0.1667, 0.8333, 0.4278], ["C", 0.0, 0.0, 0.4278], ["C", 0.1667, 0.3333, 0.4278], ["C", 0.3333, 0.6667, 0.4278], ["C", 0.3333, 0.1667, 0.4278], ["C", 0.5, 0.5, 0.4278], ["C", 0.6667, 0.8333, 0.4278], ["C", 0.5, 1.0, 0.4278], ["C", 0.6667, 0.3333, 0.4278], ["C", 0.8333, 0.6667, 0.4278], ["C", 0.8333, 0.1667, 0.4278], ["Si", 1.0, 0.5, 0.3857], ["Si", 0.1667, 0.8333, 0.3857], ["Si", 0.0, 0.0, 0.3857], ["Si", 0.1667, 0.3333, 0.3857], ["Si", 0.3333, 0.6667, 0.3857], ["Si", 0.3333, 0.1667, 0.3857], ["Si", 0.5, 0.5, 0.3857], ["Si", 0.6667, 0.8333, 0.3857], ["Si", 0.5, 1.0, 0.3857], ["Si", 0.6667, 0.3333, 0.3857], ["Si", 0.8333, 0.6667, 0.3857], ["Si", 0.8333, 0.1667, 0.3857], ["C", 0.1667, 0.6667, 0.3717], ["C", 0.3333, 0.0, 0.3717], ["C", 0.1667, 0.1667, 0.3717], ["C", 0.3333, 0.5, 0.3717], ["C", 0.5, 0.8333, 0.3717], ["C", 0.5, 0.3333, 0.3717], ["C", 0.6667, 0.6667, 0.3717], ["C", 0.8333, 0.0, 0.3717], ["C", 0.6667, 0.1667, 0.3717], ["C", 0.8333, 0.5, 0.3717], ["C", 0.0, 0.8333, 0.3717], ["C", 0.0, 0.3333, 0.3717], ["H", 0.1667, 0.6667, 0.3479], ["H", 0.3333, 0.0, 0.3479], ["H", 0.1667, 0.1667, 0.3479], ["H", 0.3333, 0.5, 0.3479], ["H", 0.5, 0.8333, 0.3479], ["H", 0.5, 0.3333, 0.3479], ["H", 0.6667, 0.6667, 0.3479], ["H", 0.8333, 0.0, 0.3479], ["H", 0.6667, 0.1667, 0.3479], ["H", 0.8333, 0.5, 0.3479], ["H", 0.0, 0.8333, 0.3479], ["H", 0.0, 0.3333, 0.3479], ["Si", 0.9992, 0.4978, 0.0016], ["Si", 0.1651, 0.8294, 0.0012], ["Si", 0.9924, 0.9902, 0.0017], ["Si", 0.1646, 0.3297, 0.001], ["Si", 0.3322, 0.6689, 0.9999], ["Si", 0.3215, 0.1594, 0.9992], ["Si", 0.4963, 0.4943, 0.9963], ["Si", 0.6666, 0.8297, 0.0005], ["Si", 0.5014, 0.0005, 0.9989], ["Si", 0.6667, 0.3404, 0.0002], ["Si", 0.8322, 0.6645, 0.0007], ["Si", 0.8391, 0.1646, 0.9993], ["C", 0.1661, 0.6645, 0.015], ["C", 0.3332, 0.9991, 0.0131], ["C", 0.1596, 0.1609, 0.0147], ["C", 0.3336, 0.5002, 0.0121], ["C", 0.5009, 0.8336, 0.0134], ["C", 0.4924, 0.3282, 0.0126], ["C", 0.6617, 0.6597, 0.0134], ["C", 0.8301, 0.9966, 0.015], ["C", 0.6698, 0.1694, 0.0114], ["C", 0.8344, 0.5008, 0.015], ["C", 0.9995, 0.8291, 0.0151], ["C", 0.0, 0.3317, 0.0145], ["Si", 0.1666, 0.6663, 0.0566], ["Si", 0.3336, 0.0003, 0.0557], ["Si", 0.1654, 0.1655, 0.0564], ["Si", 0.3342, 0.5005, 0.0553], ["Si", 0.5003, 0.8335, 0.0558], ["Si", 0.4982, 0.3327, 0.0554], ["Si", 0.6649, 0.6646, 0.0557], ["Si", 0.8327, 0.9996, 0.0565], ["Si", 0.6673, 0.1672, 0.0552], ["Si", 0.8336, 0.5005, 0.0565], ["Si", 0.9999, 0.8325, 0.0566], ["Si", 0.9999, 0.3327, 0.0563], ["C", 0.1667, 0.5, 0.0699], ["C", 0.3333, 0.8333, 0.0699], ["C", 0.1667, 1.0, 0.0699], ["C", 0.3333, 0.3333, 0.0699], ["C", 0.5, 0.6667, 0.0699], ["C", 0.5, 0.1667, 0.0699], ["C", 0.6667, 0.5, 0.0699], ["C", 0.8333, 0.8333, 0.0699], ["C", 0.6667, 1.0, 0.0699], ["C", 0.8333, 0.3333, 0.0699], ["C", 0.0, 0.6667, 0.0699], ["C", 0.0, 0.1667, 0.0699], ["Si", 0.1667, 0.5, 0.1121], ["Si", 0.3333, 0.8333, 0.1121], ["Si", 0.1667, 1.0, 0.1121], ["Si", 0.3333, 0.3333, 0.1121], ["Si", 0.5, 0.6667, 0.1121], ["Si", 0.5, 0.1667, 0.1121], ["Si", 0.6667, 0.5, 0.1121], ["Si", 0.8333, 0.8333, 0.1121], ["Si", 0.6667, 1.0, 0.1121], ["Si", 0.8333, 0.3333, 0.1121], ["Si", 0.0, 0.6667, 0.1121], ["Si", 0.0, 0.1667, 0.1121], ["C", 0.1667, 0.6667, 0.1261], ["C", 0.3333, 0.0, 0.1261], ["C", 0.1667, 0.1667, 0.1261], ["C", 0.3333, 0.5, 0.1261], ["C", 0.5, 0.8333, 0.1261], ["C", 0.5, 0.3333, 0.1261], ["C", 0.6667, 0.6667, 0.1261], ["C", 0.8333, 0.0, 0.1261], ["C", 0.6667, 0.1667, 0.1261], ["C", 0.8333, 0.5, 0.1261], ["C", 0.0, 0.8333, 0.1261], ["C", 0.0, 0.3333, 0.1261], ["Si", 0.1667, 0.6667, 0.1681], ["Si", 0.3333, 0.0, 0.1681], ["Si", 0.1667, 0.1667, 0.1681], ["Si", 0.3333, 0.5, 0.1681], ["Si", 0.5, 0.8333, 0.1681], ["Si", 0.5, 0.3333, 0.1681], ["Si", 0.6667, 0.6667, 0.1681], ["Si", 0.8333, 0.0, 0.1681], ["Si", 0.6667, 0.1667, 0.1681], ["Si", 0.8333, 0.5, 0.1681], ["Si", 0.0, 0.8333, 0.1681], ["Si", 0.0, 0.3333, 0.1681], ["C", 1.0, 0.5, 0.182], ["C", 0.1667, 0.8333, 0.182], ["C", 0.0, 0.0, 0.182], ["C", 0.1667, 0.3333, 0.182], ["C", 0.3333, 0.6667, 0.182], ["C", 0.3333, 0.1667, 0.182], ["C", 0.5, 0.5, 0.182], ["C", 0.6667, 0.8333, 0.182], ["C", 0.5, 1.0, 0.182], ["C", 0.6667, 0.3333, 0.182], ["C", 0.8333, 0.6667, 0.182], ["C", 0.8333, 0.1667, 0.182], ["Si", 1.0, 0.5, 0.2241], ["Si", 0.1667, 0.8333, 0.2241], ["Si", 0.0, 0.0, 0.2241], ["Si", 0.1667, 0.3333, 0.2241], ["Si", 0.3333, 0.6667, 0.2241], ["Si", 0.3333, 0.1667, 0.2241], ["Si", 0.5, 0.5, 0.2241], ["Si", 0.6667, 0.8333, 0.2241], ["Si", 0.5, 1.0, 0.2241], ["Si", 0.6667, 0.3333, 0.2241], ["Si", 0.8333, 0.6667, 0.2241], ["Si", 0.8333, 0.1667, 0.2241], ["C", 0.1667, 0.6667, 0.2381], ["C", 0.3333, 0.0, 0.2381], ["C", 0.1667, 0.1667, 0.2381], ["C", 0.3333, 0.5, 0.2381], ["C", 0.5, 0.8333, 0.2381], ["C", 0.5, 0.3333, 0.2381], ["C", 0.6667, 0.6667, 0.2381], ["C", 0.8333, 0.0, 0.2381], ["C", 0.6667, 0.1667, 0.2381], ["C", 0.8333, 0.5, 0.2381], ["C", 0.0, 0.8333, 0.2381], ["C", 0.0, 0.3333, 0.2381], ["H", 0.1667, 0.6667, 0.262], ["H", 0.3333, 0.0, 0.262], ["H", 0.1667, 0.1667, 0.262], ["H", 0.3333, 0.5, 0.262], ["H", 0.5, 0.8333, 0.262], ["H", 0.5, 0.3333, 0.262], ["H", 0.6667, 0.6667, 0.262], ["H", 0.8333, 0.0, 0.262], ["H", 0.6667, 0.1667, 0.262], ["H", 0.8333, 0.5, 0.262], ["H", 0.0, 0.8333, 0.262], ["H", 0.0, 0.3333, 0.262], ["Ta", 0.0593, 0.0372, 0.8836], ["O", 0.344, 0.7036, 0.8746], ["O", 0.4609, 0.564, 0.9053], ["O", 0.4812, 0.5281, 0.6456], ["Si", 0.4101, 0.4054, 0.7835], ["Si", 0.1099, 0.3677, 0.7783], ["N", 0.8638, 0.5041, 0.9154], ["O", 0.4971, 0.9903, 0.9627], ["Ta", 0.0523, 0.8967, 0.7725], ["N", 0.3484, 0.1889, 0.6493], ["O", 0.0011, 0.3465, 0.9189], ["O", 0.224, 0.0289, 0.7531], ["O", 0.4111, 0.3656, 0.6971], ["O", 0.0065, 0.2992, 0.7495], ["Si", 0.9161, 0.1768, 0.9287], ["O", 0.7737, 0.0696, 0.91], ["O", 0.7218, 0.5468, 0.7112], ["O", 0.5893, 0.966, 0.7008], ["O", 0.1435, 0.8182, 0.6459], ["Si", 0.7061, 0.3811, 0.9321], ["O", 0.8157, 0.8082, 0.9143], ["O", 0.1436, 0.1838, 0.8551], ["N", 0.9146, 0.4935, 0.7435], ["N", 0.0411, 0.1207, 0.9211], ["Ta", 0.219, 0.7849, 0.8781], ["O", 0.9286, 0.9731, 0.7679], ["O", 0.7918, 0.6174, 0.7873], ["Si", 0.0001, 0.7503, 0.6672], ["O", 0.4915, 0.0759, 0.7465], ["Si", 0.7697, 0.7621, 0.8777], ["Si", 0.1555, 0.1721, 0.819], ["O", 0.3344, 0.8848, 0.9167], ["O", 0.0026, 0.8759, 0.6875], ["O", 0.6211, 0.7599, 0.8682], ["O", 0.3143, 0.2813, 0.8092], ["O", 0.6966, 0.2268, 0.9354], ["Si", 0.9182, 0.347, 0.7279], ["O", 0.3764, 0.07, 0.7988], ["O", 0.1493, 0.6405, 0.9204], ["O", 0.531, 0.1066, 0.8908], ["O", 0.8829, 0.211, 0.6461], ["O", 0.8323, 0.6832, 0.9644], ["O", 0.4955, 0.0355, 0.6449], ["Si", 0.0164, 0.3569, 0.6617], ["Si", 0.9965, 0.0184, 0.6799], ["O", 0.5256, 0.5187, 0.8083], ["O", 0.3062, 0.2999, 0.9171], ["Si", 0.4262, 0.0791, 0.8326], ["O", 0.1653, 0.316, 0.9648], ["O", 0.8061, 0.3711, 0.8074], ["O", 0.0196, 0.493, 0.6442], ["O", 0.0526, 0.2199, 0.7997], ["O", 0.1355, 0.9166, 0.8885], ["O", 0.0805, 0.4903, 0.792], ["Si", 0.353, 0.5503, 0.6619], ["O", 0.0942, 0.0033, 0.8116], ["Ta", 0.5492, 0.5634, 0.715], ["Ta", 0.9301, 0.5448, 0.7862], ["Si", 0.5894, 0.103, 0.7172], ["O", 0.6766, 0.3996, 0.9666], ["Ta", 0.8172, 0.0169, 0.7971], ["O", 0.3163, 0.9207, 0.8477], ["O", 0.5896, 0.1127, 0.8299], ["O", 0.8673, 0.1589, 0.9638], ["O", 0.6587, 0.7575, 0.7009], ["O", 0.4487, 0.2975, 0.7627], ["O", 0.5138, 0.1659, 0.6947], ["O", 0.3266, 0.6882, 0.9636], ["O", 0.8557, 0.0212, 0.6911], ["Si", 0.8259, 0.8204, 0.9498], ["Si", 0.8569, 0.5314, 0.8766], ["O", 0.4869, 0.4832, 0.9591], ["Ta", 0.5799, 0.0269, 0.9223], ["Si", 0.6537, 0.6457, 0.7884], ["Si", 0.0014, 0.4906, 0.9297], ["O", 0.0043, 0.3758, 0.6961], ["O", 0.688, 0.8284, 0.9642], ["Si", 0.393, 0.1255, 0.7649], ["O", 0.1697, 0.8203, 0.9648], ["N", 0.7478, 0.3469, 0.8643], ["Si", 0.2594, 0.7691, 0.9439], ["O", 0.7549, 0.2261, 0.7212], ["O", 0.5371, 0.8321, 0.9158], ["O", 0.9586, 0.7618, 0.7403], ["N", 0.786, 0.6284, 0.8662], ["O", 0.7017, 0.8077, 0.8011], ["N", 0.1946, 0.3698, 0.6519], ["N", 0.5534, 0.5848, 0.7556], ["Si", 0.8884, 0.6115, 0.7217], ["O", 0.2805, 0.1466, 0.9631], ["O", 0.0065, 0.0256, 0.6439], ["Si", 0.5025, 0.1794, 0.66], ["Si", 0.4652, 0.437, 0.9232], ["O", 0.6467, 0.3206, 0.6458], ["Si", 0.754, 0.2473, 0.8336], ["Si", 0.1942, 0.2105, 0.9431], ["O", 0.9851, 0.6343, 0.6917], ["Si", 0.6852, 0.9038, 0.6855], ["O", 0.9693, 0.9587, 0.9656], ["O", 0.3821, 0.5846, 0.696], ["O", 0.8336, 0.1511, 0.8306], ["O", 0.7198, 0.0567, 0.7724], ["O", 0.9982, 0.4942, 0.9656], ["O", 0.8566, 0.6825, 0.6458], ["Si", 0.5717, 0.27, 0.8785], ["O", 0.331, 0.6698, 0.6441], ["O", 0.0712, 0.7449, 0.7929], ["N", 0.5733, 0.3729, 0.9092], ["O", 0.277, 0.4272, 0.7703], ["Si", 0.4864, 0.7116, 0.8902], ["O", 0.1395, 0.1576, 0.6927], ["O", 0.0373, 0.6228, 0.8669], ["Si", 0.2838, 0.2665, 0.6746], ["O", 0.6642, 0.8715, 0.6488], ["O", 0.4408, 0.2132, 0.8538], ["O", 0.8887, 0.9256, 0.8639]]}, "structure_after_r2scan": {"lattice_angstrom": [[9.228, 5.328, 0.0], [-9.228, 5.328, 0.0], [0.0, 0.0, 44.939]], "sites_fractional": [["Si", 0.0042, 0.5013, 0.6087], ["Si", 0.1633, 0.8335, 0.61], ["Si", 0.9998, 0.0038, 0.6087], ["Si", 0.1744, 0.3407, 0.6094], ["Si", 0.3335, 0.672, 0.6081], ["Si", 0.333, 0.1705, 0.6105], ["Si", 0.5005, 0.5073, 0.6096], ["Si", 0.6672, 0.8437, 0.6118], ["Si", 0.4999, 0.006, 0.6092], ["Si", 0.6661, 0.3353, 0.61], ["Si", 0.8369, 0.6713, 0.6101], ["Si", 0.8416, 0.1747, 0.6096], ["C", 0.1668, 0.6703, 0.5953], ["C", 0.3307, 0.0022, 0.5962], ["C", 0.1687, 0.1715, 0.5963], ["C", 0.3354, 0.5053, 0.5945], ["C", 0.5008, 0.8391, 0.5961], ["C", 0.5006, 0.3386, 0.5961], ["C", 0.6695, 0.674, 0.5977], ["C", 0.8337, 0.0045, 0.596], ["C", 0.6711, 0.1708, 0.596], ["C", 0.8347, 0.5019, 0.5968], ["C", 0.0005, 0.8374, 0.5953], ["C", 0.0064, 0.3374, 0.5947], ["Si", 0.1666, 0.6673, 0.5535], ["Si", 0.3322, 0.0001, 0.554], ["Si", 0.1674, 0.1678, 0.5539], ["Si", 0.3331, 0.5002, 0.5532], ["Si", 0.5005, 0.8346, 0.5539], ["Si", 0.5, 0.3342, 0.5541], ["Si", 0.6673, 0.6683, 0.5546], ["Si", 0.8327, 0.0003, 0.554], ["Si", 0.6678, 0.1672, 0.554], ["Si", 0.8332, 0.4999, 0.5542], ["Si", 0.0001, 0.8339, 0.5537], ["Si", 0.0015, 0.3338, 0.5533], ["C", 0.1667, 0.5, 0.5399], ["C", 0.3333, 0.8333, 0.5399], ["C", 0.1667, 1.0, 0.5399], ["C", 0.3333, 0.3333, 0.5399], ["C", 0.5, 0.6667, 0.5399], ["C", 0.5, 0.1667, 0.5399], ["C", 0.6667, 0.5, 0.5399], ["C", 0.8333, 0.8333, 0.5399], ["C", 0.6667, 1.0, 0.5399], ["C", 0.8333, 0.3333, 0.5399], ["C", 0.0, 0.6667, 0.5399], ["C", 0.0, 0.1667, 0.5399], ["Si", 0.1667, 0.5, 0.4978], ["Si", 0.3333, 0.8333, 0.4978], ["Si", 0.1667, 1.0, 0.4978], ["Si", 0.3333, 0.3333, 0.4978], ["Si", 0.5, 0.6667, 0.4978], ["Si", 0.5, 0.1667, 0.4978], ["Si", 0.6667, 0.5, 0.4978], ["Si", 0.8333, 0.8333, 0.4978], ["Si", 0.6667, 1.0, 0.4978], ["Si", 0.8333, 0.3333, 0.4978], ["Si", 0.0, 0.6667, 0.4978], ["Si", 0.0, 0.1667, 0.4978], ["C", 0.1667, 0.6667, 0.4837], ["C", 0.3333, 0.0, 0.4837], ["C", 0.1667, 0.1667, 0.4837], ["C", 0.3333, 0.5, 0.4837], ["C", 0.5, 0.8333, 0.4837], ["C", 0.5, 0.3333, 0.4837], ["C", 0.6667, 0.6667, 0.4837], ["C", 0.8333, 0.0, 0.4837], ["C", 0.6667, 0.1667, 0.4837], ["C", 0.8333, 0.5, 0.4837], ["C", 0.0, 0.8333, 0.4837], ["C", 0.0, 0.3333, 0.4837], ["Si", 0.1667, 0.6667, 0.4417], ["Si", 0.3333, 0.0, 0.4417], ["Si", 0.1667, 0.1667, 0.4417], ["Si", 0.3333, 0.5, 0.4417], ["Si", 0.5, 0.8333, 0.4417], ["Si", 0.5, 0.3333, 0.4417], ["Si", 0.6667, 0.6667, 0.4417], ["Si", 0.8333, 0.0, 0.4417], ["Si", 0.6667, 0.1667, 0.4417], ["Si", 0.8333, 0.5, 0.4417], ["Si", 0.0, 0.8333, 0.4417], ["Si", 0.0, 0.3333, 0.4417], ["C", 1.0, 0.5, 0.4278], ["C", 0.1667, 0.8333, 0.4278], ["C", 0.0, 0.0, 0.4278], ["C", 0.1667, 0.3333, 0.4278], ["C", 0.3333, 0.6667, 0.4278], ["C", 0.3333, 0.1667, 0.4278], ["C", 0.5, 0.5, 0.4278], ["C", 0.6667, 0.8333, 0.4278], ["C", 0.5, 1.0, 0.4278], ["C", 0.6667, 0.3333, 0.4278], ["C", 0.8333, 0.6667, 0.4278], ["C", 0.8333, 0.1667, 0.4278], ["Si", 1.0, 0.5, 0.3857], ["Si", 0.1667, 0.8333, 0.3857], ["Si", 0.0, 0.0, 0.3857], ["Si", 0.1667, 0.3333, 0.3857], ["Si", 0.3333, 0.6667, 0.3857], ["Si", 0.3333, 0.1667, 0.3857], ["Si", 0.5, 0.5, 0.3857], ["Si", 0.6667, 0.8333, 0.3857], ["Si", 0.5, 1.0, 0.3857], ["Si", 0.6667, 0.3333, 0.3857], ["Si", 0.8333, 0.6667, 0.3857], ["Si", 0.8333, 0.1667, 0.3857], ["C", 0.1667, 0.6667, 0.3717], ["C", 0.3333, 0.0, 0.3717], ["C", 0.1667, 0.1667, 0.3717], ["C", 0.3333, 0.5, 0.3717], ["C", 0.5, 0.8333, 0.3717], ["C", 0.5, 0.3333, 0.3717], ["C", 0.6667, 0.6667, 0.3717], ["C", 0.8333, 0.0, 0.3717], ["C", 0.6667, 0.1667, 0.3717], ["C", 0.8333, 0.5, 0.3717], ["C", 0.0, 0.8333, 0.3717], ["C", 0.0, 0.3333, 0.3717], ["H", 0.1667, 0.6667, 0.3479], ["H", 0.3333, 0.0, 0.3479], ["H", 0.1667, 0.1667, 0.3479], ["H", 0.3333, 0.5, 0.3479], ["H", 0.5, 0.8333, 0.3479], ["H", 0.5, 0.3333, 0.3479], ["H", 0.6667, 0.6667, 0.3479], ["H", 0.8333, 0.0, 0.3479], ["H", 0.6667, 0.1667, 0.3479], ["H", 0.8333, 0.5, 0.3479], ["H", 0.0, 0.8333, 0.3479], ["H", 0.0, 0.3333, 0.3479], ["Si", 0.9982, 0.4947, 0.0018], ["Si", 0.1644, 0.8268, 0.0012], ["Si", 0.9923, 0.9882, 0.0017], ["Si", 0.1641, 0.3274, 0.0011], ["Si", 0.3311, 0.6653, 0.0001], ["Si", 0.3214, 0.1575, 0.9994], ["Si", 0.4964, 0.4913, 0.9965], ["Si", 0.6667, 0.8275, 0.0], ["Si", 0.5006, 0.9972, 0.9991], ["Si", 0.666, 0.3362, 0.0006], ["Si", 0.8313, 0.662, 0.0004], ["Si", 0.8387, 0.1623, 0.9997], ["C", 0.1651, 0.6619, 0.015], ["C", 0.3325, 0.9967, 0.0131], ["C", 0.1594, 0.159, 0.0148], ["C", 0.3334, 0.4977, 0.0122], ["C", 0.5006, 0.8306, 0.0133], ["C", 0.4925, 0.3258, 0.0129], ["C", 0.6615, 0.658, 0.0133], ["C", 0.8296, 0.9942, 0.015], ["C", 0.669, 0.1664, 0.0117], ["C", 0.8336, 0.4985, 0.0149], ["C", 0.9991, 0.8267, 0.015], ["C", 0.9998, 0.3296, 0.0147], ["Si", 0.1663, 0.6657, 0.0564], ["Si", 0.3334, 0.9999, 0.0556], ["Si", 0.1651, 0.165, 0.0563], ["Si", 0.3341, 0.5001, 0.0553], ["Si", 0.5005, 0.8329, 0.0557], ["Si", 0.498, 0.3321, 0.0553], ["Si", 0.6649, 0.6643, 0.0555], ["Si", 0.8326, 0.9991, 0.0563], ["Si", 0.6672, 0.1666, 0.0552], ["Si", 0.8336, 0.5005, 0.0564], ["Si", 0.9999, 0.8319, 0.0565], ["Si", 0.9999, 0.3324, 0.0563], ["C", 0.1667, 0.5, 0.0699], ["C", 0.3333, 0.8333, 0.0699], ["C", 0.1667, 1.0, 0.0699], ["C", 0.3333, 0.3333, 0.0699], ["C", 0.5, 0.6667, 0.0699], ["C", 0.5, 0.1667, 0.0699], ["C", 0.6667, 0.5, 0.0699], ["C", 0.8333, 0.8333, 0.0699], ["C", 0.6667, 1.0, 0.0699], ["C", 0.8333, 0.3333, 0.0699], ["C", 0.0, 0.6667, 0.0699], ["C", 0.0, 0.1667, 0.0699], ["Si", 0.1667, 0.5, 0.1121], ["Si", 0.3333, 0.8333, 0.1121], ["Si", 0.1667, 1.0, 0.1121], ["Si", 0.3333, 0.3333, 0.1121], ["Si", 0.5, 0.6667, 0.1121], ["Si", 0.5, 0.1667, 0.1121], ["Si", 0.6667, 0.5, 0.1121], ["Si", 0.8333, 0.8333, 0.1121], ["Si", 0.6667, 1.0, 0.1121], ["Si", 0.8333, 0.3333, 0.1121], ["Si", 0.0, 0.6667, 0.1121], ["Si", 0.0, 0.1667, 0.1121], ["C", 0.1667, 0.6667, 0.1261], ["C", 0.3333, 0.0, 0.1261], ["C", 0.1667, 0.1667, 0.1261], ["C", 0.3333, 0.5, 0.1261], ["C", 0.5, 0.8333, 0.1261], ["C", 0.5, 0.3333, 0.1261], ["C", 0.6667, 0.6667, 0.1261], ["C", 0.8333, 0.0, 0.1261], ["C", 0.6667, 0.1667, 0.1261], ["C", 0.8333, 0.5, 0.1261], ["C", 0.0, 0.8333, 0.1261], ["C", 0.0, 0.3333, 0.1261], ["Si", 0.1667, 0.6667, 0.1681], ["Si", 0.3333, 0.0, 0.1681], ["Si", 0.1667, 0.1667, 0.1681], ["Si", 0.3333, 0.5, 0.1681], ["Si", 0.5, 0.8333, 0.1681], ["Si", 0.5, 0.3333, 0.1681], ["Si", 0.6667, 0.6667, 0.1681], ["Si", 0.8333, 0.0, 0.1681], ["Si", 0.6667, 0.1667, 0.1681], ["Si", 0.8333, 0.5, 0.1681], ["Si", 0.0, 0.8333, 0.1681], ["Si", 0.0, 0.3333, 0.1681], ["C", 1.0, 0.5, 0.182], ["C", 0.1667, 0.8333, 0.182], ["C", 0.0, 0.0, 0.182], ["C", 0.1667, 0.3333, 0.182], ["C", 0.3333, 0.6667, 0.182], ["C", 0.3333, 0.1667, 0.182], ["C", 0.5, 0.5, 0.182], ["C", 0.6667, 0.8333, 0.182], ["C", 0.5, 1.0, 0.182], ["C", 0.6667, 0.3333, 0.182], ["C", 0.8333, 0.6667, 0.182], ["C", 0.8333, 0.1667, 0.182], ["Si", 1.0, 0.5, 0.2241], ["Si", 0.1667, 0.8333, 0.2241], ["Si", 0.0, 0.0, 0.2241], ["Si", 0.1667, 0.3333, 0.2241], ["Si", 0.3333, 0.6667, 0.2241], ["Si", 0.3333, 0.1667, 0.2241], ["Si", 0.5, 0.5, 0.2241], ["Si", 0.6667, 0.8333, 0.2241], ["Si", 0.5, 1.0, 0.2241], ["Si", 0.6667, 0.3333, 0.2241], ["Si", 0.8333, 0.6667, 0.2241], ["Si", 0.8333, 0.1667, 0.2241], ["C", 0.1667, 0.6667, 0.2381], ["C", 0.3333, 0.0, 0.2381], ["C", 0.1667, 0.1667, 0.2381], ["C", 0.3333, 0.5, 0.2381], ["C", 0.5, 0.8333, 0.2381], ["C", 0.5, 0.3333, 0.2381], ["C", 0.6667, 0.6667, 0.2381], ["C", 0.8333, 0.0, 0.2381], ["C", 0.6667, 0.1667, 0.2381], ["C", 0.8333, 0.5, 0.2381], ["C", 0.0, 0.8333, 0.2381], ["C", 0.0, 0.3333, 0.2381], ["H", 0.1667, 0.6667, 0.262], ["H", 0.3333, 0.0, 0.262], ["H", 0.1667, 0.1667, 0.262], ["H", 0.3333, 0.5, 0.262], ["H", 0.5, 0.8333, 0.262], ["H", 0.5, 0.3333, 0.262], ["H", 0.6667, 0.6667, 0.262], ["H", 0.8333, 0.0, 0.262], ["H", 0.6667, 0.1667, 0.262], ["H", 0.8333, 0.5, 0.262], ["H", 0.0, 0.8333, 0.262], ["H", 0.0, 0.3333, 0.262], ["Ta", 0.0304, 0.9965, 0.8873], ["O", 0.3347, 0.6817, 0.8756], ["O", 0.4718, 0.5577, 0.9058], ["O", 0.4781, 0.5191, 0.6456], ["Si", 0.3843, 0.3566, 0.7872], ["Si", 0.0961, 0.3329, 0.7792], ["N", 0.858, 0.4905, 0.9156], ["O", 0.4961, 0.9839, 0.9629], ["Ta", 0.0417, 0.8657, 0.7735], ["N", 0.3453, 0.1793, 0.6495], ["O", 0.0003, 0.3388, 0.919], ["O", 0.2149, 0.9974, 0.7542], ["O", 0.4053, 0.35, 0.6974], ["O", 0.997, 0.2673, 0.7497], ["Si", 0.9148, 0.1694, 0.9293], ["O", 0.7737, 0.0567, 0.9106], ["O", 0.7178, 0.5237, 0.7102], ["O", 0.5781, 0.9427, 0.7], ["O", 0.1397, 0.8109, 0.6462], ["Si", 0.7014, 0.3651, 0.9321], ["O", 0.8311, 0.8154, 0.9127], ["O", 0.1233, 0.1415, 0.8582], ["N", 0.9073, 0.4662, 0.7429], ["N", 0.0396, 0.1134, 0.9222], ["Ta", 0.2103, 0.7639, 0.879], ["O", 0.9199, 0.9442, 0.7693], ["O", 0.773, 0.5776, 0.7864], ["Si", 0.997, 0.7411, 0.6679], ["O", 0.4831, 0.0503, 0.7462], ["Si", 0.7582, 0.7406, 0.8746], ["Si", 0.1366, 0.1338, 0.8222], ["O", 0.3339, 0.8715, 0.9167], ["O", 0.9987, 0.8652, 0.6886], ["O", 0.6116, 0.7441, 0.8666], ["O", 0.2985, 0.246, 0.8139], ["O", 0.6976, 0.2137, 0.935], ["Si", 0.9114, 0.3194, 0.7282], ["O", 0.3739, 0.0438, 0.7995], ["O", 0.1427, 0.6318, 0.9208], ["O", 0.5259, 0.0903, 0.8913], ["O", 0.8799, 0.2029, 0.6458], ["O", 0.8291, 0.6783, 0.9638], ["O", 0.4938, 0.0291, 0.6449], ["Si", 0.0136, 0.3468, 0.6616], ["Si", 0.9912, 0.0064, 0.6802], ["O", 0.5108, 0.4904, 0.8051], ["O", 0.3042, 0.2981, 0.9174], ["Si", 0.4219, 0.057, 0.8336], ["O", 0.1662, 0.3133, 0.965], ["O", 0.7941, 0.3374, 0.8073], ["O", 0.0176, 0.4843, 0.6447], ["O", 0.0412, 0.187, 0.8014], ["O", 0.1222, 0.8901, 0.8912], ["O", 0.067, 0.4564, 0.7921], ["Si", 0.3499, 0.5409, 0.6619], ["O", 0.0842, 0.9696, 0.8129], ["Ta", 0.5519, 0.5533, 0.7131], ["Ta", 0.9158, 0.5125, 0.7862], ["Si", 0.5817, 0.0803, 0.7169], ["O", 0.6752, 0.3869, 0.9664], ["Ta", 0.808, 0.9843, 0.7994], ["O", 0.3069, 0.9017, 0.8491], ["O", 0.583, 0.0838, 0.8321], ["O", 0.8679, 0.1555, 0.9644], ["O", 0.6605, 0.7409, 0.6958], ["O", 0.4339, 0.2663, 0.7648], ["O", 0.5147, 0.1541, 0.695], ["O", 0.3234, 0.6816, 0.9637], ["O", 0.8499, 0.0097, 0.691], ["Si", 0.8276, 0.8177, 0.9492], ["Si", 0.8495, 0.5106, 0.8767], ["O", 0.4886, 0.4764, 0.9595], ["Ta", 0.5774, 0.013, 0.9226], ["Si", 0.6434, 0.6197, 0.7864], ["Si", 0.9965, 0.4802, 0.9301], ["O", 0.9975, 0.3554, 0.6963], ["O", 0.6895, 0.8259, 0.9635], ["Si", 0.3833, 0.0943, 0.7655], ["O", 0.1678, 0.8154, 0.9648], ["N", 0.7441, 0.3259, 0.8647], ["Si", 0.2548, 0.7605, 0.9442], ["O", 0.7486, 0.1951, 0.7221], ["O", 0.5379, 0.8205, 0.9151], ["O", 0.9502, 0.733, 0.7411], ["N", 0.7681, 0.5993, 0.8672], ["O", 0.6962, 0.7751, 0.8033], ["N", 0.1912, 0.3614, 0.6519], ["N", 0.568, 0.5967, 0.7521], ["Si", 0.8829, 0.5864, 0.7213], ["O", 0.2806, 0.1438, 0.9634], ["O", 0.0022, 0.0136, 0.6443], ["Si", 0.5002, 0.1715, 0.6604], ["Si", 0.4662, 0.4268, 0.9238], ["O", 0.6428, 0.3138, 0.6462], ["Si", 0.7478, 0.22, 0.8347], ["Si", 0.1939, 0.2072, 0.9432], ["O", 0.9838, 0.6222, 0.6914], ["Si", 0.681, 0.8905, 0.684], ["O", 0.9687, 0.9532, 0.9658], ["O", 0.378, 0.5723, 0.696], ["O", 0.8272, 0.1235, 0.8327], ["O", 0.7083, 0.0229, 0.7752], ["O", 0.9957, 0.4873, 0.9658], ["O", 0.8546, 0.6763, 0.6461], ["Si", 0.5679, 0.253, 0.8787], ["O", 0.3312, 0.6625, 0.6443], ["O", 0.0537, 0.7107, 0.7945], ["N", 0.5662, 0.3529, 0.9098], ["O", 0.2641, 0.3881, 0.7718], ["Si", 0.4823, 0.6976, 0.8901], ["O", 0.1337, 0.147, 0.6927], ["O", 0.0287, 0.6037, 0.8671], ["Si", 0.279, 0.2544, 0.6748], ["O", 0.662, 0.8702, 0.6475], ["O", 0.4396, 0.1955, 0.8535], ["O", 0.8786, 0.8967, 0.8601]]}, "definitions": "The barrier for holes is the channel's valence edge less the insulator's, and that for electrons is the insulator's conduction edge less the channel's. By our own rule, the glass's valence edge passes over one filled level for every 20 anions, which in oxides usually puts it 0.2 to 0.7 eV under the highest, and with nitrogen can put it further. Its conduction edge passes over up to as many empty levels that are spread over fewer than ten atoms.", "run_times": ["r²SCAN and HSE06 on the channel's crystal (8 atoms): 8 s on 16 vCPUs (Intel Xeon).", "melt, quench and vibrations of the glass with PET-MAD, 6 runs (120 atoms): 2,368 to 2,620 s each on 4 vCPUs (AMD EPYC).", "r²SCAN relaxation of the glass in the DFT code, 6 runs (120 atoms): 159 to 442 s each on 16 vCPUs (AMD EPYC, Intel Xeon).", "levels of the glass in the DFT code, once with HSE06 and twice with dielectric-dependent PBE0, 6 runs (120 atoms): 275 to 693 s each on 16 vCPUs (AMD EPYC, Intel Xeon).", "melt and quench of the insulator on the channel with PET-MAD, 10 runs (284 atoms): 1,143 to 1,599 s each on 16 vCPUs (AMD EPYC).", "r²SCAN relaxation of the stack in the DFT code, 10 runs (380 atoms): 215 to 979 s each on 16 vCPUs (Intel Xeon)."]}